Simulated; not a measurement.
{"formula": "SbSI", "space_group": "Pnma", "property": "relaxed structure and ground state", "method": {"name": "r²SCANh", "program": "dft", "in_general": "The crystal is relaxed with density functional theory in a plane-wave PAW code, using r²SCANh, a hybrid of r²SCAN with a tenth of exact exchange, with spin. DFT starts from a learned potential's guess (PET-MAD or PET-OMat) where that lies near the starting structure, and from the starting structure too where the guess goes far. A few collinear magnetic orders are tried wherever a moment survives, and the relaxation keeps the starting symmetry unless such an order lowers it. All this is at 0 K, for perfectly ordered crystals, without zero-point energy, spin–orbit coupling, a Hubbard U or long-range dispersion forces. Here r²SCAN relaxes each crystal first and searches its magnetic orders. r²SCANh then relaxes it again on a coarser k-mesh, and its energy is corrected to the usual mesh by the change that r²SCAN shows between the two. That leaves an error of about 2 meV per atom in an insulator, and up to 20 in a metal. Where both functionals give a crystal no moments and a gap of over 0.15 eV, and r²SCAN shows that the coarser mesh displaces its structure, that is corrected in the same way.", "caveats": ["Spin–orbit coupling, which is left out, may narrow this gap. In our tests on 207 iodides, pooled over methods from PBE and r²SCAN to hybrids and G₀W₀, it took 0.2 eV off the gap in the median, and up to 0.5."]}, "structure": {"cell": {"a": 8.871, "b": 4.102, "c": 10.489}, "sites": [["Sb", "4c", 0.1071, 0.25, 0.1243], ["S", "4c", 0.3487, 0.25, 0.4605], ["I", "4c", 0.0153, 0.25, 0.6795]], "relaxed_in": "r²SCANh", "starting_structure": "a measured one from the Crystallography Open Database", "before_relaxation": {"space_group": "Pnma", "cell": {"a": 8.52, "b": 4.1, "c": 10.13}, "sites": [["Sb", "4c", 0.1189, 0.25, 0.1243], ["S", "4c", 0.3404, 0.25, 0.4502], ["I", "4c", 0.008, 0.25, 0.6724]]}}, "values": {"volume_Å3_per_atom": 31.81, "density_g_per_cm3": 4.88, "formation_energy_eV_per_atom": -0.365, "band_gap_eV": 2.43, "least_direct_gap_eV": 2.55, "magnetic_order": "none"}, "measured": ["Measured at an unlisted temperature: a = 8.520 Å, b = 4.100 Å and c = 10.130 Å (Kikuchi et al., Journal of the Physical Society of Japan 23, 337, 1967; COD 1537520). The relaxed volume is 7.9% larger. In the measured cell, the relaxed fractional coordinates put every atom within 0.13 Å of its measured place."], "notes_on_the_results": {"notes": ["Relaxed SbSI: space group Pnma, 12 atoms in the primitive cell, 31.81 Å³ per atom, 4.88 g/cm³", "Neighbours: Sb has 3 S (1 at 2.46 and 2 at 2.70 Å) and 2 I at 3.10 Å. S has 3 Sb (1 at 2.46 and 2 at 2.70 Å). I has 2 Sb at 3.10 Å (83° apart). The shortest Sb–Sb distance is 3.82 Å.", "The strongest bonds, judged by their lengths, form chains, and the shortest contact between those is S–I at 3.74 Å.", "Formation energy: −0.365 eV per atom, from rhombohedral Sb (space group R-3m), orthorhombic S₈ (space group Fddd) and solid I₂ (space group Cmce).", "Magnetism: no moments.", "r²SCAN had relaxed the crystal to 31.87 Å³ per atom.", "Band gap (r²SCANh): 2.43 eV, indirect, from a point near k = (0.45, 0.15, 0) to the zone-boundary point k = (0.5, 0, 0.5). The least direct gap is 2.55 eV, at a point near k = (0.22, 0, 0.33). Spin–orbit coupling, which is left out, may narrow this gap. In our tests on 207 iodides, pooled over methods from PBE and r²SCAN to hybrids and G₀W₀, it took 0.2 eV off the gap in the median, and up to 0.5. On this structure r²SCAN's gap is 1.96 eV, and its least direct gap is 2.07 eV. Here k is in the reciprocal axes of the conventional cell."]}, "run_times": {"this_calculation": ["r²SCAN single point, 3 runs (12 atoms): from 9 s (20 k-points) to 40 s (36 k-points, spin-polarised) on 4 vCPUs, summing to 74 s.", "r²SCAN relaxation (12 atoms, 36 k-points, 8 steps): 3.0 min on 4 vCPUs (Intel Xeon).", "r²SCAN relaxation (12 atoms, 108 k-points, 2 steps): 15 s on 16 vCPUs (Intel Xeon).", "r²SCANh relaxation (12 atoms, 20 k-points, 6 steps): 3.9 min on 16 vCPUs (AMD EPYC).", "r²SCAN single point with band energies, 2 runs (12 atoms, 36 k-points): 8 s (bands at 46 k-points) and 14 s (bands at 68 k-points) on 16 vCPUs.", "r²SCAN single point with band energies, 2 runs (12 atoms, 36 k-points): 13 s (bands at 10 k-points) and 17 s (bands at 20 k-points) on 4 vCPUs (AMD EPYC).", "r²SCANh single point with band energies (12 atoms, 32 k-points, bands at 5 k-points): 3.0 min on 16 vCPUs (AMD EPYC).", "Together these used 2.3 vCPU-hours."]}}